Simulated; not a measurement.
{"formula": "KSrSnCl5", "space_group": "C2/c", "property": "Mössbauer parameters", "of": {"nucleus": "119Sn"}, "method": {"name": "r²SCAN+rVV10", "program": "dft", "known_error": "In our tests its isomer shifts missed 27 measured ones by 0.12 mm/s on average, and its splittings were typically a quarter off, and too large for tin(II)."}, "notes": ["The parameters are for atoms at rest. Velocities are for the γ ray of 23.87 keV. The splitting has the sign of eQVzz, for the excited level's tabulated quadrupole moment Q of −132 mb (Stone, IAEA, INDC(NDS)-0833, 2021).", "The isomer shift is against CaSnO₃ or SnO₂, from the density at the nucleus by a straight line that is fitted to the measured shifts of 27 sites. How well it ranks similar crystals hasn't been tested.", "Spin–orbit coupling is left out, which can move the gradients at and beside Sn. In our tests it moved some heavy elements' by next to nothing, and Bi's in Bi₂Se₃ by over half.", "The remaining notes are on the crystal's structure and ground state.", "The gap of a halide in r²SCAN+rVV10 is typically 25 to 35% too narrow, by our tests."], "values": {"sites": {"Sn": {"isomer_shift_mm_per_s": 3.91, "quadrupole_splitting_mm_per_s": 0.83, "Vzz_1e21_V_per_m2": -9.86, "asymmetry": 0.36, "Vzz_axis": "along b"}}}, "structure": {"cell": {"a": 10.248, "b": 11.233, "c": 9.845, "beta": 113.12}, "sites": [["K", "4e", 0, 0.0818, 0.25], ["Sr", "4c", 0.25, 0.25, 0], ["Sn", "4e", 0, 0.4981, 0.25], ["Cl", "4e", 0, 0.8075, 0.25], ["Cl", "8f", 0.0187, 0.3322, 0.0793], ["Cl", "8f", 0.2065, 0.0116, 0.0866]], "relaxed_in": "r²SCAN+rVV10", "starting_structure": "a calculated one from the Alexandria database"}, "ground_state": {"method": "r²SCAN+rVV10", "program": "dft", "energy_above_hull_meV_per_atom": 100, "magnetic_order": "none"}, "notes_on_the_results": {"notes": ["By Löwdin's projections, Sn's valence shell holds 1.85 s and 1.39 p electrons, of which the p orbital along the axis of Vzz holds 0.54 electrons, and the two across it 0.43 each on average. These counts move charge from anions to cations, so they compare only between sites with like neighbours, and to about 0.03 electron. In our tests an imbalance of under 0.2 electron followed the gradient poorly. In a few test crystals an s electron was worth about +3.6 mm/s of shift, and a p electron −0.4."]}, "run_times": {"this_property": ["r²SCAN+rVV10 single point with electric field gradients (16 atoms, 96 k-points): 21 s on 16 vCPUs (Intel Xeon).", "r²SCAN+rVV10 single point (16 atoms, 96 k-points): 28 s on 16 vCPUs (Intel Xeon).", "Together these used 13 vCPU-minutes."]}}